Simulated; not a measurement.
{"formula": "RbAg3TiSe4", "space_group": "P-43m", "property": "spin–orbit splittings at the band edges", "method": {"name": "r²SCAN with spin–orbit coupling", "program": "dft", "known_error": "In our tests on 11 semiconductors with no atom heavier than tellurium, r²SCAN's split-off energies were typically 5% under the measured ones (in Carrier and Wei, arXiv:cond-mat/0403409), while its gaps are usually too narrow, and its spin splittings have had only one test against measurement (Sakano et al., arXiv:1205.3005)."}, "notes": ["The bands, and so the gap, were made self-consistent with spin–orbit coupling, with no atom moved.", "The remaining notes are on the crystal's structure and ground state.", "r²SCAN+rVV10 puts Cu's and Ag's filled d levels too high, so such a compound's gap is typically 0.6 to 1.1 eV too narrow, and can close."], "values": {"r²SCAN_gap_without_the_coupling_eV": 1.54, "r²SCAN_gap_with_the_coupling_eV": 1.52, "valence_top_at": "R", "conduction_bottom_at": "Γ", "valence_split_off_energy_eV": 0.051, "valence_spin_splitting_meV": 0, "conduction_spin_splitting_meV": 0, "conduction_spin_splitting_coefficient_α_eV_Å": "under 0.05"}, "structure": {"cell": {"a": 6.421}, "sites": [["Rb", "1a", 0, 0, 0], ["Ag", "3c", 0, 0.5, 0.5], ["Ti", "1b", 0.5, 0.5, 0.5], ["Se", "4e", 0.2837, 0.2837, 0.2837]], "relaxed_in": "r²SCAN+rVV10", "starting_structure": "a calculated one, made by putting other elements into a structure from the Materials Project or the Crystallography Open Database and relaxing it with the learned potential PET-OMat"}, "ground_state": {"method": "r²SCAN+rVV10", "program": "dft", "energy_above_hull_meV_per_atom": 56, "magnetic_order": "none"}, "notes_on_the_results": {"notes": ["Without the coupling, the valence edge at R is a threefold level. With it, the edge there is fourfold, counting spins, and a twofold level lies 51 meV lower, which is the split-off energy.", "Without the coupling, the conduction edge isn't a threefold level that lies clear of the other bands, so it gets no split-off energy.", "Spins at the valence edge: the band's two branches lie within 1 meV of each other. At R the level is fourfold, or nearly, so no one linear coefficient describes it.", "Spins at the conduction edge: the band's two branches lie within 1 meV of each other. Near Γ they have no splitting that is linear in k, or one with a coefficient under 0.05 eV Å."]}, "run_times": {"this_property": ["r²SCAN single point, 2 runs (9 atoms): 6 s (32 k-points) and 13 s (128 k-points) on 4 vCPUs (Intel Xeon).", "r²SCAN single point with band energies, 2 runs (9 atoms, 32 k-points): 11 s (bands at 19 k-points) and 11 s (bands at 8 k-points) on 4 vCPUs (Intel Xeon).", "r²SCAN+SOC single point with band energies (9 atoms, 32 k-points, with a search for the band edges over many further k-points): 24 s on 16 vCPUs (Intel Xeon).", "Together these used 9.1 vCPU-minutes."]}}